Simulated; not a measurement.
{"formula": "LiSr2PuSe4", "space_group": "P2/m", "property": "refractive index and optical absorption", "method": {"name": "r²SCAN+rVV10 by independent particles, moved to HSE06's gap, without excitons, local fields, phonons or spin–orbit coupling", "program": "dft", "known_error": "We have no test on magnets, and in our tests on 54 other crystals with direct gaps over 1.2 eV, it missed the refractive index measured below the gap by 3% on average."}, "notes": ["Spin–orbit coupling, which is left out, splits a partly filled f shell, and may change the gap and this spectrum markedly.", "The onsets share the error of HSE06's gap. We have no test on such magnets, and in our tests on four magnetic dioxides of actinides HSE06 missed the measured gap by 0.3 eV on average.", "The remaining notes are on the crystal's structure and ground state.", "A partly filled 5f shell has several states in r²SCAN, and a calculation can end in one that is up to 0.1 eV per atom above the lowest, with another gap and another ranking of the magnetic orders.", "r²SCAN puts the filled 5f levels of plutonium too high and the empty ones too low, so the real gap may be much wider than r²SCAN's.", "r²SCAN+rVV10 can choose the wrong magnetic order, or give one to a crystal that really has none."], "caution": "Some of these results are doubtful; see the notes after them.", "structure": {"cell": {"a": 7.318, "b": 4.31, "c": 7.351, "beta": 109.02}, "sites": [["Li", "1a", 0, 0, 0], ["Sr", "1f", 0, 0.5, 0.5], ["Sr", "1g", 0.5, 0, 0.5], ["Pu", "1e", 0.5, 0.5, 0], ["Se", "2m", 0.2547, 0, 0.7693], ["Se", "2n", 0.2479, 0.5, 0.2337]], "relaxed_in": "r²SCAN+rVV10", "starting_structure": "a calculated one from the Alexandria database"}, "values": {"refractive_index_at_long_wavelengths": 2.31, "electronic_permittivity": 5.35, "refractive_index_at_589_nm": 2.52, "refractive_index_at_589_nm_by_polarisation": {"at 37° from a": 2.37, "at 18° from c": 2.54, "along b": 2.64}, "birefringence_at_long_wavelengths": 0.104, "birefringence_at_589_nm": 0.27, "abbe_number": null, "onset_of_direct_absorption_at_1_per_μm_eV": 2.18, "onset_above_band_gap_eV": 0.3, "onset_of_direct_absorption_at_10_per_μm_eV": 3.09, "direct_absorption_at_589_nm_per_μm": 0.16, "efficiency_of_an_ideal_solar_cell_0.5_μm_thick_by_direct_absorption_percent": 16.5}, "ground_state": {"method": "r²SCAN+rVV10", "program": "dft", "energy_above_hull_meV_per_atom": 54, "magnetic_order": "antiferromagnetic", "kind_of_order_is_decided_in_this_method": false}, "notes_on_the_results": {"notes": ["Every transition is moved up by 1.07 eV, which makes the least direct gap 1.88 eV, as in HSE06. That is also its band gap.", "The transition across r²SCAN+rVV10's least direct gap is forbidden or nearly so: its Kane energy 2|p|²/m is under 0.01 eV. The first transition at that point whose mean Kane energy is 1 eV or more lies 2.64 eV higher.", "Direct absorption that is under 1 per μm, but can still matter in a thick piece, begins at the least direct gap of 1.88 eV.", "Some polarisation reaches 1 per μm at 2.15 eV, and at 2.96 eV all of them do, a spread of 0.81 eV. The first polarisation lies along b and the last at 6° from a, 90° apart.", "Up to 9 eV, the mean ε₂, smoothed by 0.1 eV, has peaks of 2.0 at 3.3 eV, 6.0 at 6.1 eV and 7.9 at 7.8 eV.", "Light of 589 nm lies above the direct gap, so the index there is the real part of a complex one, which we haven't tested and which can change fast with the wavelength. The mean index rises by 0.0872 from 656 to 486 nm, for an Abbe number of 17.5, which doesn't count, since the crystal absorbs at or near those wavelengths.", "Sunlight (AM1.5G) offers 17.5 mA/cm² above the band gap of 1.88 eV, of which a film 500 nm thick on a mirror, with no reflection at its front, absorbs 11.4. With only the radiative loss of a perfect absorber with that gap, a film's efficiency would be 16.5%. That is as uncertain as the absorption near the edge.", "The shift exceeds the gap that it corrects, so the strength of the absorption near the edge is uncertain. Where that absorption is strong, the index is uncertain too, even at long wavelengths. In a magnet one shift for all transitions is crude, and those within an ion's own shell, which colour many such crystals, are missing. With Pu, spin–orbit coupling could lower the edge by anything from almost nothing to about 1.2 eV, and no value from this spectrum is corrected for that. If p, d or f levels of Pu form a band edge, spin–orbit coupling mixes them, which can brighten a weak or forbidden transition, though not one that parity forbids, and can shrink the spread between polarisations. r²SCAN+rVV10 misplaces the f levels of Pu, so the transitions from or to them are unreliable.", "The remaining notes are on the crystal's structure and ground state.", "The ground state's moments on plutonium are the spins alone, without the orbital moments that spin–orbit coupling brings. The real moments on plutonium, and their order, may be quite different, or they may vanish.", "The magnetic order is undecided, since the lowest states are too close to rank with confidence."]}, "run_times": {"this_property": ["HSE06 single point with band energies, 2 runs (16 atoms, 18 k-points, bands at 6 k-points, spin-polarised): 17 to 33 min each on 16 vCPUs (Intel Xeon).", "PBEsol+U single point, 2 runs (16 atoms, 6 k-points, spin-polarised): 20 to 21 s each on 4 vCPUs (Intel Xeon).", "PBEsol+U search for the lowest filling of the orbitals (16 atoms, 6 k-points, spin-polarised, light settings): 3.7 min on 4 vCPUs (Intel Xeon).", "r²SCAN+rVV10 single point with independent-particle optics, 2 runs (16 atoms, 100 k-points, spin-polarised): 2.3 min (1 k-point for the optics, 69 empty bands) and 40 min (123 empty bands, k·p interpolation between the k-points) on 16 vCPUs (Intel Xeon).", "Together these used 25 vCPU-hours."]}}